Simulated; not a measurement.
{"series": "On fluorides and fluorinated surfaces, AlCl(CH₃)₂ hands one CH₃ to a metal atom, and leaves with one of the surface's halogen atoms", "what_changes": "the surface", "about": "These values are gathered from the members' own records, and the series may have further members that aren't given here. A pair of members is compared in the methods that have both. The methods disagree on it if two put it in opposite orders, each by more than any stated margin, and it's otherwise too close to tell if one is within that margin. Signs are counted likewise. A percentage is null where the mean size is within the margin. Agreement between methods doesn't show that they're right.", "quantities": [{"quantity": "the barrier from the lowest earlier minimum on the surface to the saddle, in eV"}, {"quantity": "the largest rise on the whole way from the reactants to the products, any desorption included, in eV", "methods_and_checks": [{"for": ["BaF₂(111)", "CaF₂(111)", "GaF₃(01-12) at its fivefold site", "GaF₃(01-12) with one added GaF₃ unit", "GaN(0001), with three F for every four top Ga atoms", "HfF₄(100)", "HfF₄(100) with one added HfF₄ unit", "InF₃(01-12)", "LaF₃(0001)", "LiF(100)", "MgF₂(110)", "ScF₃(100) at its fivefold site", "ScF₃(100) at its sixfold site", "SnF₄(001)", "SrF₂(111)", "YF₃(010)", "ZnF₂(110)", "ZnF₂(110) with one added ZnF₂ unit", "amorphous AlF₃", "amorphous AlOF", "amorphous Al₂O₃ with 7.2 F per nm²", "amorphous HfF₄", "amorphous HfOF₂", "amorphous HfO₂ with 6.7 F per nm²", "fluorinated anatase TiO₂(101), with 10.3 F per nm²", "fluorinated bixbyite In₂O₃(111), with 3.4 F per nm²", "fluorinated bixbyite Y₂O₃(111), with 3.1 F per nm²", "fluorinated monoclinic HfO₂(-111), with 18.3 F per nm²", "fluorinated monoclinic ZrO₂(-111), with 18.0 F per nm²", "fluorinated rutile SnO₂(110), with 9.3 F per nm²", "fluorinated wurtzite ZnO(10-10), with 11.9 F per nm²", "fluorinated α-Al₂O₃(0001), with 10.2 F per nm²", "fluorinated α-Al₂O₃(0001), with 15.3 F per nm²", "fluorinated β-Ga₂O₃(010), with 11.6 F per nm²", "α-AlF₃(01-12) at its fivefold site", "α-AlF₃(01-12) at its sixfold site", "α-AlF₃(01-12) with one added AlF₃ unit", "α-AlF₃(11-20)", "β-ZrF₄(-111)", "β-ZrF₄(100)", "β-ZrF₄(100) with one added ZrF₄ unit"], "about": "A model of a step in thermal atomic layer etching. Materials and reagents are varied systematically, so this pair needn't be a known or workable etch. A star marks what is bound to the surface. Each gas is the one written molecule, though some would condense or form dimers, as those of Al and Ga do strongly. Plane-wave PAW DFT on slabs in the DFT code, with no zero-point terms. A learned potential proposed the structures, r²SCAN+rVV10 converged them, and any other method is a single point on those. This sort missed our check against the temperatures at which chlorosilanes begin to exchange Cl for F on fluoride powders, which tests only an order. Over 14 cases, the path's highest point over the free reagent in r²SCAN+rVV10 put 16 of 22 like pairs (73%) in the measured order, where the mark was 75% and chance gives 50%. No other reagent or sort of surface was tested. Si(CH₃)₄, which doesn't react, lay above SiCl₄ on 5 of the 5 fluorides that have both values, where the mark was 5 of 6. No single step's measured barrier was found. RPBE has no dispersion term, so can put a state that dispersion binds, as it does a large adsorbed molecule, far too high. The methods' agreement is therefore also counted without it. On bare oxides alone, it found a lower one in 4 of 7. "}, {"for": ["amorphous SiO₂ with 4.1 F per nm²", "α-cristobalite SiO₂(101) with 4.9 F per nm²", "β-Si₃N₄(0001) with 6.0 F and 6.0 NH per nm²"], "about": "A model of a step in thermal atomic layer etching. Materials and reagents are varied systematically, so this pair needn't be a known or workable etch. A star marks what is bound to the surface. Each gas is the one written molecule, though some would condense or form dimers, as those of Al and Ga do strongly. Plane-wave PAW DFT on slabs in the DFT code, with no zero-point terms. A learned potential proposed the structures, r²SCAN+rVV10 converged them, and any other method is a single point on those. This sort missed our check against the temperatures at which chlorosilanes begin to exchange Cl for F on fluoride powders, which tests only an order. Over 14 cases, the path's highest point over the free reagent in r²SCAN+rVV10 put 16 of 22 like pairs (73%) in the measured order, where the mark was 75% and chance gives 50%. No other reagent or sort of surface was tested. Si(CH₃)₄, which doesn't react, lay above SiCl₄ on 5 of the 5 fluorides that have both values, where the mark was 5 of 6. No single step's measured barrier was found. RPBE has no dispersion term, so can put a state that dispersion binds, as it does a large adsorbed molecule, far too high. The methods' agreement is therefore also counted without it. A value “on a cluster” is a hybrid's on the slab, corrected to the named method on a cluster that is cut from it, and so isn't independent of that hybrid's. On bare oxides alone, it found a lower one in 4 of 7. "}]}, {"quantity": "the saddle's energy from the gas, in eV"}, {"quantity": "the adsorption energy, in eV", "methods_and_checks": [{"for": ["BaF₂(111)", "CaF₂(111)", "GaF₃(01-12) at its fivefold site", "GaF₃(01-12) with one added GaF₃ unit", "GaN(0001), with three F for every four top Ga atoms", "HfF₄(100)", "HfF₄(100) with one added HfF₄ unit", "InF₃(01-12)", "LaF₃(0001)", "LiF(100)", "MgF₂(110)", "ScF₃(100) at its fivefold site", "ScF₃(100) at its sixfold site", "SnF₄(001)", "SrF₂(111)", "YF₃(010)", "ZnF₂(110)", "ZnF₂(110) with one added ZnF₂ unit", "amorphous AlF₃", "amorphous AlOF", "amorphous Al₂O₃ with 7.2 F per nm²", "amorphous HfF₄", "amorphous HfOF₂", "amorphous HfO₂ with 6.7 F per nm²", "fluorinated anatase TiO₂(101), with 10.3 F per nm²", "fluorinated bixbyite In₂O₃(111), with 3.4 F per nm²", "fluorinated bixbyite Y₂O₃(111), with 3.1 F per nm²", "fluorinated monoclinic HfO₂(-111), with 18.3 F per nm²", "fluorinated monoclinic ZrO₂(-111), with 18.0 F per nm²", "fluorinated rutile SnO₂(110), with 9.3 F per nm²", "fluorinated wurtzite ZnO(10-10), with 11.9 F per nm²", "fluorinated α-Al₂O₃(0001), with 10.2 F per nm²", "fluorinated α-Al₂O₃(0001), with 15.3 F per nm²", "fluorinated β-Ga₂O₃(010), with 11.6 F per nm²", "α-AlF₃(01-12) at its fivefold site", "α-AlF₃(01-12) at its sixfold site", "α-AlF₃(01-12) with one added AlF₃ unit", "α-AlF₃(11-20)", "β-ZrF₄(-111)", "β-ZrF₄(100)", "β-ZrF₄(100) with one added ZrF₄ unit"], "about": "A model of a step in thermal atomic layer etching. Materials and reagents are varied systematically, so this pair needn't be a known or workable etch. A star marks what is bound to the surface. Each gas is the one written molecule, though some would condense or form dimers, as those of Al and Ga do strongly. Plane-wave PAW DFT on slabs in the DFT code, with no zero-point terms. A learned potential proposed the structures, r²SCAN+rVV10 converged them, and any other method is a single point on those. This sort missed our check against the temperatures at which chlorosilanes begin to exchange Cl for F on fluoride powders, which tests only an order. Over 14 cases, the path's highest point over the free reagent in r²SCAN+rVV10 put 16 of 22 like pairs (73%) in the measured order, where the mark was 75% and chance gives 50%. No other reagent or sort of surface was tested. Si(CH₃)₄, which doesn't react, lay above SiCl₄ on 5 of the 5 fluorides that have both values, where the mark was 5 of 6. No single step's measured barrier was found. RPBE has no dispersion term, so can put a state that dispersion binds, as it does a large adsorbed molecule, far too high. The methods' agreement is therefore also counted without it. On bare oxides alone, it found a lower one in 4 of 7. "}, {"for": ["amorphous SiO₂ with 4.1 F per nm²", "α-cristobalite SiO₂(101) with 4.9 F per nm²", "β-Si₃N₄(0001) with 6.0 F and 6.0 NH per nm²"], "about": "A model of a step in thermal atomic layer etching. Materials and reagents are varied systematically, so this pair needn't be a known or workable etch. A star marks what is bound to the surface. Each gas is the one written molecule, though some would condense or form dimers, as those of Al and Ga do strongly. Plane-wave PAW DFT on slabs in the DFT code, with no zero-point terms. A learned potential proposed the structures, r²SCAN+rVV10 converged them, and any other method is a single point on those. This sort missed our check against the temperatures at which chlorosilanes begin to exchange Cl for F on fluoride powders, which tests only an order. Over 14 cases, the path's highest point over the free reagent in r²SCAN+rVV10 put 16 of 22 like pairs (73%) in the measured order, where the mark was 75% and chance gives 50%. No other reagent or sort of surface was tested. Si(CH₃)₄, which doesn't react, lay above SiCl₄ on 5 of the 5 fluorides that have both values, where the mark was 5 of 6. No single step's measured barrier was found. RPBE has no dispersion term, so can put a state that dispersion binds, as it does a large adsorbed molecule, far too high. The methods' agreement is therefore also counted without it. A value “on a cluster” is a hybrid's on the slab, corrected to the named method on a cluster that is cut from it, and so isn't independent of that hybrid's. On bare oxides alone, it found a lower one in 4 of 7. "}], "members": [{"member": "BaF₂(111)", "note": "F* + AlCl(CH₃)₂ → CH₃* + AlFCl(CH₃). The gas is bound as an adduct, by its Al to the surface's F. Its own record lists a doubt.", "r²SCAN+rVV10": -2.17, "HSE06-D3(BJ)": -2.26, "rev-vdW-DF2": -1.86, "RPBE": -1.04, "ωB97M-V": -2.12}, {"member": "CaF₂(111)", "note": "F* + AlCl(CH₃)₂ → CH₃* + AlFCl(CH₃). The gas is bound as an adduct, by its Al to the surface's F. Its own record lists a doubt.", "r²SCAN+rVV10": -1.84, "HSE06-D3(BJ)": -1.92, "rev-vdW-DF2": -1.5, "RPBE": -0.61, "ωB97M-V": -1.74}, {"member": "GaF₃(01-12) at its fivefold site", "note": "F* + AlCl(CH₃)₂ → CH₃* + AlFCl(CH₃). The gas is bound as an adduct, by its Al to the surface's F.", "r²SCAN+rVV10": -2.33, "HSE06-D3(BJ)": -2.21, "rev-vdW-DF2": -2.0, "RPBE": -1.06, "ωB97M-V": -2.27}, {"member": "GaF₃(01-12) with one added GaF₃ unit", "note": "F* + AlCl(CH₃)₂ → CH₃* + AlFCl(CH₃). The gas is bound as an adduct, by its Al to the surface's F. Its own record lists a doubt.", "r²SCAN+rVV10": -2.34, "HSE06-D3(BJ)": -2.21, "rev-vdW-DF2": -2.02, "RPBE": -1.07}, {"member": "GaN(0001), with three F for every four top Ga atoms", "note": "F* + AlCl(CH₃)₂ → CH₃* + AlFCl(CH₃). The gas is bound as an adduct, by its Al to the surface's F. Its own record lists a doubt.", "r²SCAN+rVV10": -3.25, "HSE06-D3(BJ)": -3.47, "rev-vdW-DF2": -2.73, "RPBE": -1.54, "ωB97M-V": -3.16}, {"member": "HfF₄(100)", "note": "F* + AlCl(CH₃)₂ → CH₃* + AlFCl(CH₃). The gas is bound as an adduct, by its Al to the surface's F. Its own record lists a doubt.", "r²SCAN+rVV10": -1.85, "HSE06-D3(BJ)": -1.74, "rev-vdW-DF2": -1.45, "RPBE": -0.3, "ωB97M-V": -1.82}, {"member": "HfF₄(100) with one added HfF₄ unit", "note": "F* + AlCl(CH₃)₂ → CH₃* + AlFCl(CH₃). The gas is bound as an adduct, by its Al to the surface's F. Its starting surface lies 0.1 eV above its lowest form. Its own record lists a doubt.", "r²SCAN+rVV10": -1.94, "HSE06-D3(BJ)": -1.8, "rev-vdW-DF2": -1.5, "RPBE": -0.13, "ωB97M-V": -1.99}, {"member": "InF₃(01-12)", "note": "F* + AlCl(CH₃)₂ → CH₃* + AlFCl(CH₃). The gas is bound as an adduct, by its Al to the surface's F.", "r²SCAN+rVV10": -2.19, "HSE06-D3(BJ)": -2.17, "rev-vdW-DF2": -1.95, "ωB97M-V": -2.13}, {"member": "LaF₃(0001)", "note": "F* + AlCl(CH₃)₂ → CH₃* + AlFCl(CH₃). The gas is bound as an adduct, by its Al to the surface's F. Its own record lists a doubt.", "r²SCAN+rVV10": -1.94, "HSE06-D3(BJ)": -2.01, "rev-vdW-DF2": -1.62, "RPBE": -0.65, "ωB97M-V": -1.93}, {"member": "LiF(100)", "note": "F* + AlCl(CH₃)₂ → CH₃* + AlFCl(CH₃). The gas is bound as an adduct, by its Al to the surface's F. Its own record lists a doubt.", "r²SCAN+rVV10": -1.45, "HSE06-D3(BJ)": -1.65, "rev-vdW-DF2": -1.19, "RPBE": -0.46, "ωB97M-V": -1.38}, {"member": "MgF₂(110)", "note": "F* + AlCl(CH₃)₂ → CH₃* + AlFCl(CH₃). The gas is bound as an adduct, by its Al to the surface's F. Its own record lists a doubt.", "r²SCAN+rVV10": -1.97, "HSE06-D3(BJ)": -1.99, "rev-vdW-DF2": -1.68, "RPBE": -0.87, "ωB97M-V": -1.92}, {"member": "ScF₃(100) at its fivefold site", "note": "F* + AlCl(CH₃)₂ → CH₃* + AlFCl(CH₃). The gas is bound as an adduct, by its Al to the surface's F. Its own record lists a doubt.", "r²SCAN+rVV10": -2.36, "HSE06-D3(BJ)": -2.24, "rev-vdW-DF2": -1.93, "RPBE": -0.89, "ωB97M-V": -2.33}, {"member": "ScF₃(100) at its sixfold site", "note": "F* + AlCl(CH₃)₂ → CH₃* + AlFCl(CH₃). The gas is bound as an adduct, by its Al to the surface's F. A ligand has all but passed to the surface. Its own record lists a doubt.", "r²SCAN+rVV10": -2.39, "HSE06-D3(BJ)": -2.16, "rev-vdW-DF2": -1.84, "RPBE": -0.57, "ωB97M-V": -2.36}, {"member": "SnF₄(001)", "note": "F* + AlCl(CH₃)₂ → CH₃* + AlFCl(CH₃). The gas is bound as an adduct, by its Al to the surface's F. The gap all but closes on the way. Its own record lists a doubt.", "r²SCAN+rVV10": -0.92, "HSE06-D3(BJ)": -0.75, "rev-vdW-DF2": -0.7, "RPBE": 0.23}, {"member": "SrF₂(111)", "note": "F* + AlCl(CH₃)₂ → CH₃* + AlFCl(CH₃). The gas is bound as an adduct, by its Al to the surface's F.", "r²SCAN+rVV10": -2.03, "HSE06-D3(BJ)": -2.11, "rev-vdW-DF2": -1.69, "RPBE": -0.79, "ωB97M-V": -1.95}, {"member": "YF₃(010)", "note": "F* + AlCl(CH₃)₂ → CH₃* + AlFCl(CH₃). The gas is bound as an adduct, by its Al to the surface's F.", "r²SCAN+rVV10": -1.59, "HSE06-D3(BJ)": -1.6, "rev-vdW-DF2": -1.29, "RPBE": -0.35, "ωB97M-V": -1.56}, {"member": "ZnF₂(110)", "note": "F* + AlCl(CH₃)₂ → CH₃* + AlFCl(CH₃). The gas is bound as an adduct, by its Al to the surface's F.", "r²SCAN+rVV10": -2.24, "HSE06-D3(BJ)": -2.0, "rev-vdW-DF2": -1.77, "RPBE": -0.4, "ωB97M-V": -2.13}, {"member": "ZnF₂(110) with one added ZnF₂ unit", "note": "F* + AlCl(CH₃)₂ → CH₃* + AlFCl(CH₃). The gas is bound as an adduct, by its Al to the surface's F. Its own record lists a doubt.", "r²SCAN+rVV10": -2.43, "HSE06-D3(BJ)": -2.32, "rev-vdW-DF2": -2.09, "RPBE": -1.1, "ωB97M-V": -2.28}, {"member": "amorphous AlF₃", "note": "F* + AlCl(CH₃)₂ → CH₃* + AlFCl(CH₃). The gas is bound as an adduct, by its Al to the surface's F. Its own record lists a doubt.", "r²SCAN+rVV10": -2.12, "HSE06-D3(BJ)": -2.13, "rev-vdW-DF2": -1.84, "RPBE": -1.05, "ωB97M-V": -2.07}, {"member": "amorphous AlOF", "note": "F* + AlCl(CH₃)₂ → CH₃* + AlFCl(CH₃). The gas is bound as an adduct, by its Al to the surface's F. Its starting surface lies 0.2 eV above its lowest form. Its own record lists a doubt.", "r²SCAN+rVV10": -2.2, "HSE06-D3(BJ)": -2.18, "rev-vdW-DF2": -2.02, "RPBE": -1.3, "ωB97M-V": -2.17}, {"member": "amorphous Al₂O₃ with 7.2 F per nm²", "note": "F* + AlCl(CH₃)₂ → CH₃* + AlFCl(CH₃). The gas is bound as an adduct, by its Al to the surface's F. It's on the prepared surface, which can rebuild to a lower form. Its own record lists a doubt.", "r²SCAN+rVV10": -1.98, "HSE06-D3(BJ)": -2.03, "rev-vdW-DF2": -1.71, "RPBE": -0.9, "ωB97M-V": -1.95}, {"member": "amorphous HfF₄", "note": "F* + AlCl(CH₃)₂ → CH₃* + AlFCl(CH₃). The gas is bound as an adduct, by its Al to the surface's F. A ligand has all but passed to the surface. Its own record lists a doubt.", "r²SCAN+rVV10": -1.83, "HSE06-D3(BJ)": -1.8, "rev-vdW-DF2": -1.55, "RPBE": -0.67, "ωB97M-V": -1.83}, {"member": "amorphous HfOF₂", "note": "F* + AlCl(CH₃)₂ → CH₃* + AlFCl(CH₃). The gas is bound as an adduct, by its Al to the surface's F. Its starting surface lies 0.2 eV above its lowest form. Its own record lists a doubt.", "r²SCAN+rVV10": -2.01, "HSE06-D3(BJ)": -2.01, "rev-vdW-DF2": -1.64, "RPBE": -0.46, "ωB97M-V": -2.02}, {"member": "amorphous HfO₂ with 6.7 F per nm²", "note": "F* + AlCl(CH₃)₂ → CH₃* + AlFCl(CH₃). The gas is bound as an adduct, by its Al to the surface's F. The whole face can rebuild to a lower form. Its starting surface lies 0.2 eV above its lowest form. Its own record lists a doubt.", "r²SCAN+rVV10": -1.98, "HSE06-D3(BJ)": -2.06, "rev-vdW-DF2": -1.63, "RPBE": -0.65, "ωB97M-V": -1.91}, {"member": "amorphous SiO₂ with 4.1 F per nm²", "note": "F* + AlCl(CH₃)₂ → CH₃* + AlFCl(CH₃). The gas is bound as an adduct, by its Al to the surface's F. It's on the prepared surface, which can rebuild to a lower form. Its own record lists a doubt.", "r²SCAN+rVV10": -0.8, "CCSD(T) on a cluster": -0.77, "HSE06-D3(BJ)": -0.83, "rev-vdW-DF2": -0.65, "RPBE": 0.14, "ωB97M-V": -0.82}, {"member": "fluorinated anatase TiO₂(101), with 10.3 F per nm²", "note": "F* + AlCl(CH₃)₂ → CH₃* + AlFCl(CH₃). The gas is bound as an adduct, by its Al to the surface's F. The gap all but closes on the way. HSE06-D3(BJ) is less sure here. Its own record lists a doubt.", "r²SCAN+rVV10": -0.81, "HSE06-D3(BJ)": -0.71, "rev-vdW-DF2": -0.69, "RPBE": 0.0}, {"member": "fluorinated bixbyite In₂O₃(111), with 3.4 F per nm²", "note": "F* + AlCl(CH₃)₂ → CH₃* + AlFCl(CH₃). The gas is bound as an adduct, by its Al to the surface's F. Its own record lists a doubt.", "r²SCAN+rVV10": -2.35, "HSE06-D3(BJ)": -2.46, "rev-vdW-DF2": -1.96, "RPBE": -1.02, "ωB97M-V": -2.33}, {"member": "fluorinated bixbyite Y₂O₃(111), with 3.1 F per nm²", "note": "F* + AlCl(CH₃)₂ → CH₃* + AlFCl(CH₃). The gas is bound as an adduct, by its Al to the surface's O. Once the gas had left, the ligand moved to another atom. Its own record lists a doubt.", "r²SCAN+rVV10": -3.03, "HSE06-D3(BJ)": -3.2, "rev-vdW-DF2": -2.64, "RPBE": -1.59, "ωB97M-V": -3.07}, {"member": "fluorinated monoclinic HfO₂(-111), with 18.3 F per nm²", "note": "F* + AlCl(CH₃)₂ → CH₃* + AlFCl(CH₃). The gas is bound as an adduct, by its Al to the surface's F. It's on the prepared surface, which can rebuild to a lower form. Its own record lists a doubt.", "r²SCAN+rVV10": -1.47, "HSE06-D3(BJ)": -1.58, "rev-vdW-DF2": -1.16, "RPBE": 0.01, "ωB97M-V": -1.49}, {"member": "fluorinated monoclinic ZrO₂(-111), with 18.0 F per nm²", "note": "F* + AlCl(CH₃)₂ → CH₃* + AlFCl(CH₃). The gas is bound as an adduct, by its Al to the surface's F. It's on the prepared surface, which can rebuild to a lower form. Its own record lists a doubt.", "r²SCAN+rVV10": -1.45, "HSE06-D3(BJ)": -1.6, "rev-vdW-DF2": -1.19, "RPBE": -0.04, "ωB97M-V": -1.49}, {"member": "fluorinated rutile SnO₂(110), with 9.3 F per nm²", "note": "No reliable value was found."}, {"member": "fluorinated wurtzite ZnO(10-10), with 11.9 F per nm²", "note": "F* + AlCl(CH₃)₂ → CH₃* + AlFCl(CH₃). The gas is bound as an adduct, by its Al to the surface's F. It's on the prepared surface, which can rebuild to a lower form. Its own record lists a doubt.", "r²SCAN+rVV10": -2.04, "HSE06-D3(BJ)": -1.95, "rev-vdW-DF2": -1.69, "RPBE": -0.59}, {"member": "fluorinated α-Al₂O₃(0001), with 10.2 F per nm²", "note": "F* + AlCl(CH₃)₂ → CH₃* + AlFCl(CH₃). The gas is bound as an adduct, by its Al to the surface's F. It's on the prepared surface, which can rebuild to a lower form. Its own record lists a doubt.", "r²SCAN+rVV10": -1.77, "HSE06-D3(BJ)": -1.79, "rev-vdW-DF2": -1.55, "RPBE": -0.76, "ωB97M-V": -1.75}, {"member": "fluorinated α-Al₂O₃(0001), with 15.3 F per nm²", "note": "F* + AlCl(CH₃)₂ → CH₃* + AlFCl(CH₃). Its own record lists a doubt.", "r²SCAN+rVV10": -0.4, "HSE06-D3(BJ)": -0.5, "rev-vdW-DF2": -0.34, "RPBE": 0.21, "ωB97M-V": -0.42}, {"member": "fluorinated β-Ga₂O₃(010), with 11.6 F per nm²", "note": "F* + AlCl(CH₃)₂ → CH₃* + AlFCl(CH₃). The gas is bound as an adduct, by its Al to the surface's F. It's on the prepared surface, which can rebuild to a lower form. Its own record lists a doubt. Its path starts with one bond already parted, for which no saddle was located.", "r²SCAN+rVV10": -2.44, "HSE06-D3(BJ)": -2.31, "rev-vdW-DF2": -2.02, "RPBE": -0.79, "ωB97M-V": -2.34}, {"member": "α-AlF₃(01-12) at its fivefold site", "note": "F* + AlCl(CH₃)₂ → CH₃* + AlFCl(CH₃). The gas is bound as an adduct, by its Al to the surface's F.", "r²SCAN+rVV10": -2.2, "HSE06-D3(BJ)": -2.12, "rev-vdW-DF2": -1.89, "RPBE": -1.0, "ωB97M-V": -2.14}, {"member": "α-AlF₃(01-12) at its sixfold site", "note": "F* + AlCl(CH₃)₂ → CH₃* + AlFCl(CH₃). The gas is bound as an adduct, by its Al to the surface's F. Its own record lists a doubt.", "r²SCAN+rVV10": -2.23, "HSE06-D3(BJ)": -2.14, "rev-vdW-DF2": -1.92, "RPBE": -1.01, "ωB97M-V": -2.17}, {"member": "α-AlF₃(01-12) with one added AlF₃ unit", "note": "F* + AlCl(CH₃)₂ → CH₃* + AlFCl(CH₃). The gas is bound as an adduct, by its Al to the surface's F. Its own record lists a doubt.", "r²SCAN+rVV10": -2.27, "HSE06-D3(BJ)": -2.19, "rev-vdW-DF2": -1.96, "RPBE": -1.02, "ωB97M-V": -2.21}, {"member": "α-AlF₃(11-20)", "note": "F* + AlCl(CH₃)₂ → CH₃* + AlFCl(CH₃). The gas is bound as an adduct, by its Al to the surface's F.", "r²SCAN+rVV10": -2.4, "HSE06-D3(BJ)": -2.26, "rev-vdW-DF2": -2.0, "RPBE": -0.94, "ωB97M-V": -2.29}, {"member": "α-cristobalite SiO₂(101) with 4.9 F per nm²", "note": "F* + AlCl(CH₃)₂ → CH₃* + AlFCl(CH₃). The gas is bound as an adduct, by its Al to the surface's F.", "r²SCAN+rVV10": -0.59, "CCSD(T) on a cluster": -0.56, "HSE06-D3(BJ)": -0.59, "rev-vdW-DF2": -0.45, "RPBE": 0.16, "ωB97M-V": -0.6}, {"member": "β-Si₃N₄(0001) with 6.0 F and 6.0 NH per nm²", "note": "F* + AlCl(CH₃)₂ → CH₃* + AlFCl(CH₃). The gas is bound as an adduct, by its Al to the surface's F. Its own record lists a doubt.", "r²SCAN+rVV10": -0.9, "CCSD(T) on a cluster": -0.91, "HSE06-D3(BJ)": -0.97, "rev-vdW-DF2": -0.75, "RPBE": 0.07, "ωB97M-V": -0.92}, {"member": "β-ZrF₄(-111)", "note": "F* + AlCl(CH₃)₂ → CH₃* + AlFCl(CH₃). The gas is bound as an adduct, by its Al to the surface's F. Its own record lists a doubt.", "r²SCAN+rVV10": -1.44, "HSE06-D3(BJ)": -1.4, "rev-vdW-DF2": -1.12, "RPBE": 0.1, "ωB97M-V": -1.41}, {"member": "β-ZrF₄(100)", "note": "F* + AlCl(CH₃)₂ → CH₃* + AlFCl(CH₃). The gas is bound as an adduct, by its Al to the surface's F. Its own record lists a doubt.", "r²SCAN+rVV10": -1.81, "HSE06-D3(BJ)": -1.74, "rev-vdW-DF2": -1.46, "RPBE": -0.39, "ωB97M-V": -1.78}, {"member": "β-ZrF₄(100) with one added ZrF₄ unit", "note": "F* + AlCl(CH₃)₂ → CH₃* + AlFCl(CH₃). The gas is bound as an adduct, by its Al to the surface's F. Its starting surface lies 0.1 eV above its lowest form. Its own record lists a doubt.", "r²SCAN+rVV10": -1.87, "HSE06-D3(BJ)": -1.75, "rev-vdW-DF2": -1.46, "RPBE": -0.09, "ωB97M-V": -1.89}]}, {"quantity": "the reaction energy, in eV", "methods_and_checks": [{"for": ["BaF₂(111)", "CaF₂(111)", "GaF₃(01-12) at its fivefold site", "GaF₃(01-12) with one added GaF₃ unit", "GaN(0001), with three F for every four top Ga atoms", "HfF₄(100)", "HfF₄(100) with one added HfF₄ unit", "InF₃(01-12)", "LaF₃(0001)", "LiF(100)", "MgF₂(110)", "ScF₃(100) at its fivefold site", "ScF₃(100) at its sixfold site", "SnF₄(001)", "SrF₂(111)", "YF₃(010)", "ZnF₂(110)", "ZnF₂(110) with one added ZnF₂ unit", "amorphous AlF₃", "amorphous AlOF", "amorphous Al₂O₃ with 7.2 F per nm²", "amorphous HfF₄", "amorphous HfOF₂", "amorphous HfO₂ with 6.7 F per nm²", "fluorinated anatase TiO₂(101), with 10.3 F per nm²", "fluorinated bixbyite In₂O₃(111), with 3.4 F per nm²", "fluorinated bixbyite Y₂O₃(111), with 3.1 F per nm²", "fluorinated monoclinic HfO₂(-111), with 18.3 F per nm²", "fluorinated monoclinic ZrO₂(-111), with 18.0 F per nm²", "fluorinated rutile SnO₂(110), with 9.3 F per nm²", "fluorinated wurtzite ZnO(10-10), with 11.9 F per nm²", "fluorinated α-Al₂O₃(0001), with 10.2 F per nm²", "fluorinated α-Al₂O₃(0001), with 15.3 F per nm²", "fluorinated β-Ga₂O₃(010), with 11.6 F per nm²", "α-AlF₃(01-12) at its fivefold site", "α-AlF₃(01-12) at its sixfold site", "α-AlF₃(01-12) with one added AlF₃ unit", "α-AlF₃(11-20)", "β-ZrF₄(-111)", "β-ZrF₄(100)", "β-ZrF₄(100) with one added ZrF₄ unit"], "about": "A model of a step in thermal atomic layer etching. Materials and reagents are varied systematically, so this pair needn't be a known or workable etch. A star marks what is bound to the surface. Each gas is the one written molecule, though some would condense or form dimers, as those of Al and Ga do strongly. Plane-wave PAW DFT on slabs in the DFT code, with no zero-point terms. A learned potential proposed the structures, r²SCAN+rVV10 converged them, and any other method is a single point on those. This sort missed our check against the temperatures at which chlorosilanes begin to exchange Cl for F on fluoride powders, which tests only an order. Over 14 cases, the path's highest point over the free reagent in r²SCAN+rVV10 put 16 of 22 like pairs (73%) in the measured order, where the mark was 75% and chance gives 50%. No other reagent or sort of surface was tested. Si(CH₃)₄, which doesn't react, lay above SiCl₄ on 5 of the 5 fluorides that have both values, where the mark was 5 of 6. No single step's measured barrier was found. RPBE has no dispersion term, so can put a state that dispersion binds, as it does a large adsorbed molecule, far too high. The methods' agreement is therefore also counted without it. On bare oxides alone, it found a lower one in 4 of 7. "}, {"for": ["amorphous SiO₂ with 4.1 F per nm²", "α-cristobalite SiO₂(101) with 4.9 F per nm²", "β-Si₃N₄(0001) with 6.0 F and 6.0 NH per nm²"], "about": "A model of a step in thermal atomic layer etching. Materials and reagents are varied systematically, so this pair needn't be a known or workable etch. A star marks what is bound to the surface. Each gas is the one written molecule, though some would condense or form dimers, as those of Al and Ga do strongly. Plane-wave PAW DFT on slabs in the DFT code, with no zero-point terms. A learned potential proposed the structures, r²SCAN+rVV10 converged them, and any other method is a single point on those. This sort missed our check against the temperatures at which chlorosilanes begin to exchange Cl for F on fluoride powders, which tests only an order. Over 14 cases, the path's highest point over the free reagent in r²SCAN+rVV10 put 16 of 22 like pairs (73%) in the measured order, where the mark was 75% and chance gives 50%. No other reagent or sort of surface was tested. Si(CH₃)₄, which doesn't react, lay above SiCl₄ on 5 of the 5 fluorides that have both values, where the mark was 5 of 6. No single step's measured barrier was found. RPBE has no dispersion term, so can put a state that dispersion binds, as it does a large adsorbed molecule, far too high. The methods' agreement is therefore also counted without it. A value “on a cluster” is a hybrid's on the slab, corrected to the named method on a cluster that is cut from it, and so isn't independent of that hybrid's. On bare oxides alone, it found a lower one in 4 of 7. "}], "members": [{"member": "BaF₂(111)", "note": "F* + AlCl(CH₃)₂ → CH₃* + AlFCl(CH₃). Its own record lists a doubt.", "r²SCAN+rVV10": 1.17, "HSE06-D3(BJ)": 1.15, "rev-vdW-DF2": 1.19, "RPBE": 1.31, "ωB97M-V": 1.15}, {"member": "CaF₂(111)", "note": "F* + AlCl(CH₃)₂ → CH₃* + AlFCl(CH₃). Its own record lists a doubt.", "HSE06-D3(BJ)": 1.18, "rev-vdW-DF2": 1.21, "RPBE": 1.32, "ωB97M-V": 1.19}, {"member": "GaF₃(01-12) at its fivefold site", "note": "F* + AlCl(CH₃)₂ → CH₃* + AlFCl(CH₃).", "r²SCAN+rVV10": -0.39, "HSE06-D3(BJ)": -0.35, "rev-vdW-DF2": -0.55, "RPBE": -0.31, "ωB97M-V": -0.42}, {"member": "GaF₃(01-12) with one added GaF₃ unit", "note": "F* + AlCl(CH₃)₂ → CH₃* + AlFCl(CH₃). Its own record lists a doubt.", "r²SCAN+rVV10": -1.46, "HSE06-D3(BJ)": -1.47, "rev-vdW-DF2": -1.57, "RPBE": -1.53}, {"member": "GaN(0001), with three F for every four top Ga atoms", "note": "F* + AlCl(CH₃)₂ → CH₃* + AlFCl(CH₃). The surface after is in the lowest form that was found with the ligand on that atom, and not the path's own. In that form, 6 of the surface's own F have gone to new sites, and that state's energy includes this, on which the methods can differ much. Its own record lists a doubt.", "r²SCAN+rVV10": -1.13, "rev-vdW-DF2": -1.19, "RPBE": -1.12, "HSE06-D3(BJ)": -1.26, "ωB97M-V": -1.15}, {"member": "HfF₄(100)", "note": "F* + AlCl(CH₃)₂ → CH₃* + AlFCl(CH₃). Its own record lists a doubt.", "r²SCAN+rVV10": 0.34, "HSE06-D3(BJ)": 0.31, "rev-vdW-DF2": 0.37, "RPBE": 0.49, "ωB97M-V": 0.31}, {"member": "HfF₄(100) with one added HfF₄ unit", "note": "F* + AlCl(CH₃)₂ → CH₃* + AlFCl(CH₃). The surfaces before and after are each in the lowest form that was found with the ligand on that atom, and not the path's own. Any moves count from a rebuilt surface, 0.09 eV below the prepared one in r²SCAN+rVV10, in which the Hf atom has 6 F as neighbours. r²SCAN+rVV10 chose those forms, and in rev-vdW-DF2, RPBE and HSE06-D3(BJ) the path's own starting surface is lower. Its own record lists a doubt.", "r²SCAN+rVV10": 0.46, "rev-vdW-DF2": 0.26, "RPBE": -0.2, "HSE06-D3(BJ)": 0.25, "ωB97M-V": 0.45}, {"member": "InF₃(01-12)", "note": "F* + AlCl(CH₃)₂ → CH₃* + AlFCl(CH₃).", "r²SCAN+rVV10": -0.32, "HSE06-D3(BJ)": -0.41, "rev-vdW-DF2": -0.58, "RPBE": -0.48, "ωB97M-V": -0.35}, {"member": "LaF₃(0001)", "note": "F* + AlCl(CH₃)₂ → CH₃* + AlFCl(CH₃). Its own record lists a doubt.", "r²SCAN+rVV10": 1.04, "HSE06-D3(BJ)": 1.02, "rev-vdW-DF2": 1.03, "ωB97M-V": 1.04}, {"member": "LiF(100)", "note": "F* + AlCl(CH₃)₂ → CH₃* + AlFCl(CH₃). Its own record lists a doubt.", "r²SCAN+rVV10": 1.64, "HSE06-D3(BJ)": 1.58, "rev-vdW-DF2": 1.64, "RPBE": 1.71, "ωB97M-V": 1.62}, {"member": "MgF₂(110)", "note": "F* + AlCl(CH₃)₂ → CH₃* + AlFCl(CH₃). The surface after is in the lowest form that was found with the ligand on that atom, and not the path's own. In the search for that form, DFT met a form 0.51 eV lower in which a ligand was no longer bonded to the reacting atom. Its own record lists a doubt. ", "r²SCAN+rVV10": 1.56, "rev-vdW-DF2": 1.54, "RPBE": 1.68, "HSE06-D3(BJ)": 1.54, "ωB97M-V": 1.54}, {"member": "ScF₃(100) at its fivefold site", "note": "F* + AlCl(CH₃)₂ → CH₃* + AlFCl(CH₃). The surface after is in the lowest form that was found with the ligand on that atom, and not the path's own. r²SCAN+rVV10 chose that product, and in RPBE the path's own is lower. Its own record lists a doubt.", "r²SCAN+rVV10": 0.79, "rev-vdW-DF2": 0.99, "RPBE": 1.6, "HSE06-D3(BJ)": 1.09, "ωB97M-V": 0.79}, {"member": "ScF₃(100) at its sixfold site", "note": "F* + AlCl(CH₃)₂ → CH₃* + AlFCl(CH₃). Its own record lists a doubt.", "r²SCAN+rVV10": 0.7, "HSE06-D3(BJ)": 0.67, "rev-vdW-DF2": 0.7, "RPBE": 0.73, "ωB97M-V": 0.66}, {"member": "SnF₄(001)", "note": "F* + AlCl(CH₃)₂ → CH₃* + AlFCl(CH₃). The gap all but closes on the way. Its own record lists a doubt.", "r²SCAN+rVV10": -1.84, "HSE06-D3(BJ)": -1.91, "rev-vdW-DF2": -1.91, "RPBE": -1.69}, {"member": "SrF₂(111)", "note": "F* + AlCl(CH₃)₂ → CH₃* + AlFCl(CH₃).", "r²SCAN+rVV10": 1.19, "HSE06-D3(BJ)": 1.18, "rev-vdW-DF2": 1.22, "RPBE": 1.33, "ωB97M-V": 1.18}, {"member": "YF₃(010)", "note": "F* + AlCl(CH₃)₂ → CH₃* + AlFCl(CH₃).", "r²SCAN+rVV10": 0.95, "HSE06-D3(BJ)": 0.93, "rev-vdW-DF2": 0.93, "RPBE": 1.06, "ωB97M-V": 0.96}, {"member": "ZnF₂(110)", "note": "F* + AlCl(CH₃)₂ → CH₃* + AlFCl(CH₃). The surface after is in the lowest form that was found with the ligand on that atom, and not the path's own. In that form the metal atom has moved by 1.6 Å, and the value includes that.", "r²SCAN+rVV10": 0.18, "rev-vdW-DF2": -0.2, "RPBE": -0.49, "HSE06-D3(BJ)": 0.05, "ωB97M-V": 0.16}, {"member": "ZnF₂(110) with one added ZnF₂ unit", "note": "F* + AlCl(CH₃)₂ → CH₃* + AlFCl(CH₃). Its own record lists a doubt.", "r²SCAN+rVV10": -0.6, "HSE06-D3(BJ)": -0.78, "rev-vdW-DF2": -0.98, "RPBE": -1.36, "ωB97M-V": -0.65}, {"member": "amorphous AlF₃", "note": "F* + AlCl(CH₃)₂ → CH₃* + AlFCl(CH₃). Its own record lists a doubt.", "r²SCAN+rVV10": -0.06, "HSE06-D3(BJ)": -0.08, "rev-vdW-DF2": -0.12, "RPBE": -0.09, "ωB97M-V": -0.1}, {"member": "amorphous AlOF", "note": "F* + AlCl(CH₃)₂ → CH₃* + AlFCl(CH₃). The surfaces before and after are each in the lowest form that was found with the ligand on that atom, and not the path's own. Any moves count from a rebuilt surface, 0.21 eV below the prepared one in r²SCAN+rVV10, in which the Al atom has 4 F and 2 O as neighbours. An O and an F have also traded sites about 5 Å from that atom, which gives 0.05 eV of that gain. Its own record lists a doubt.", "r²SCAN+rVV10": 0.13, "rev-vdW-DF2": 0.07, "RPBE": 0.24, "HSE06-D3(BJ)": 0.08, "ωB97M-V": 0.07}, {"member": "amorphous Al₂O₃ with 7.2 F per nm²", "note": "F* + AlCl(CH₃)₂ → CH₃* + AlFCl(CH₃). It's on the prepared surface, which can rebuild to a lower form. The surface after is in the lowest form that was found with the ligand on that atom, and not the path's own. In that form the metal atom has moved by 2.9 Å, and the value includes that. Its own record lists a doubt.", "r²SCAN+rVV10": -0.19, "rev-vdW-DF2": -0.38, "RPBE": -0.52, "HSE06-D3(BJ)": -0.17, "ωB97M-V": -0.33}, {"member": "amorphous HfF₄", "note": "F* + AlCl(CH₃)₂ → CH₃* + AlFCl(CH₃). Its own record lists a doubt.", "r²SCAN+rVV10": 0.38, "HSE06-D3(BJ)": 0.31, "rev-vdW-DF2": 0.32, "RPBE": 0.3, "ωB97M-V": 0.35}, {"member": "amorphous HfOF₂", "note": "F* + AlCl(CH₃)₂ → CH₃* + AlFCl(CH₃). The surfaces before and after are each in the lowest form that was found with the ligand on that atom, and not the path's own. Any moves count from a rebuilt surface, 0.24 eV below the prepared one in r²SCAN+rVV10, in which the Hf atom has moved 2.1 Å and has 6 F and 1 O as neighbours. r²SCAN+rVV10 chose those forms, and in RPBE the path's own starting surface is lower, and in RPBE the path's own product is lower. Its own record lists a doubt.", "r²SCAN+rVV10": 0.42, "rev-vdW-DF2": 0.44, "RPBE": 0.51, "HSE06-D3(BJ)": 0.42, "ωB97M-V": 0.4}, {"member": "amorphous HfO₂ with 6.7 F per nm²", "note": "F* + AlCl(CH₃)₂ → CH₃* + AlFCl(CH₃). The whole face can rebuild to a lower form. The surfaces before and after are each in the lowest form that was found with the ligand on that atom, and not the path's own. Any moves count from a rebuilt surface, 0.21 eV below the prepared one in r²SCAN+rVV10, in which the Hf atom has 5 F and 1 O as neighbours. An O and an F beside that atom have traded sites. Its own record lists a doubt.", "r²SCAN+rVV10": 0.37, "rev-vdW-DF2": 0.39, "RPBE": 0.47, "HSE06-D3(BJ)": 0.37, "ωB97M-V": 0.35}, {"member": "amorphous SiO₂ with 4.1 F per nm²", "note": "F* + AlCl(CH₃)₂ → CH₃* + AlFCl(CH₃). It's on the prepared surface, which can rebuild to a lower form. Its own record lists a doubt.", "r²SCAN+rVV10": -0.54, "CCSD(T) on a cluster": -0.55, "HSE06-D3(BJ)": -0.55, "rev-vdW-DF2": -0.6, "RPBE": -0.55, "ωB97M-V": -0.56}, {"member": "fluorinated anatase TiO₂(101), with 10.3 F per nm²", "note": "F* + AlCl(CH₃)₂ → CH₃* + AlFCl(CH₃). The gap all but closes on the way. Its own record lists a doubt.", "r²SCAN+rVV10": -0.01, "HSE06-D3(BJ)": -0.12, "rev-vdW-DF2": 0.02, "RPBE": 0.2}, {"member": "fluorinated bixbyite In₂O₃(111), with 3.4 F per nm²", "note": "F* + AlCl(CH₃)₂ → CH₃* + AlFCl(CH₃). Its own record lists a doubt.", "r²SCAN+rVV10": 0.07, "HSE06-D3(BJ)": -0.03, "rev-vdW-DF2": -0.04, "RPBE": 0.13, "ωB97M-V": 0.03}, {"member": "fluorinated bixbyite Y₂O₃(111), with 3.1 F per nm²", "note": "F* + AlCl(CH₃)₂ → CH₃* + AlFCl(CH₃). Once the gas had left, the ligand moved to another atom. A first search with the ligand held on the reacting atom put it 0.1 eV higher in r²SCAN+rVV10. Its own record lists a doubt.", "r²SCAN+rVV10": 0.92, "HSE06-D3(BJ)": 0.86, "rev-vdW-DF2": 0.92, "RPBE": 1.03, "ωB97M-V": 0.89}, {"member": "fluorinated monoclinic HfO₂(-111), with 18.3 F per nm²", "note": "F* + AlCl(CH₃)₂ → CH₃* + AlFCl(CH₃). It's on the prepared surface, which can rebuild to a lower form. Its own record lists a doubt.", "r²SCAN+rVV10": 0.4, "HSE06-D3(BJ)": 0.31, "rev-vdW-DF2": 0.39, "RPBE": 0.49, "ωB97M-V": 0.38}, {"member": "fluorinated monoclinic ZrO₂(-111), with 18.0 F per nm²", "note": "F* + AlCl(CH₃)₂ → CH₃* + AlFCl(CH₃). It's on the prepared surface, which can rebuild to a lower form. Its own record lists a doubt.", "r²SCAN+rVV10": 0.37, "HSE06-D3(BJ)": 0.27, "rev-vdW-DF2": 0.36, "RPBE": 0.46, "ωB97M-V": 0.36}, {"member": "fluorinated rutile SnO₂(110), with 9.3 F per nm²", "note": "F* + AlCl(CH₃)₂ → CH₃* + AlFCl(CH₃). The gap all but closes on the way. Its own record lists a doubt.", "r²SCAN+rVV10": -1.45, "HSE06-D3(BJ)": -1.53, "rev-vdW-DF2": -1.56, "RPBE": -1.29}, {"member": "fluorinated wurtzite ZnO(10-10), with 11.9 F per nm²", "note": "F* + AlCl(CH₃)₂ → CH₃* + AlFCl(CH₃). It's on the prepared surface, which can rebuild to a lower form. The surface after is in the lowest form that was found with the ligand on that atom, and not the path's own. In that form the metal atom has moved by 4.5 Å, and the value includes that. In that form, 1 of the surface's own O has changed site. That state's energy includes this, on which the methods can differ much. Its own record lists a doubt.", "r²SCAN+rVV10": -0.73, "rev-vdW-DF2": -0.8, "RPBE": -0.77, "HSE06-D3(BJ)": -0.64}, {"member": "fluorinated α-Al₂O₃(0001), with 10.2 F per nm²", "note": "F* + AlCl(CH₃)₂ → CH₃* + AlFCl(CH₃). It's on the prepared surface, which can rebuild to a lower form. Its own record lists a doubt.", "r²SCAN+rVV10": -0.27, "HSE06-D3(BJ)": -0.31, "rev-vdW-DF2": -0.32, "RPBE": -0.23, "ωB97M-V": -0.31}, {"member": "fluorinated α-Al₂O₃(0001), with 15.3 F per nm²", "note": "F* + AlCl(CH₃)₂ → CH₃* + AlFCl(CH₃). The surface after is in the lowest form that was found with the ligand on that atom, and not the path's own. Its own record lists a doubt.", "r²SCAN+rVV10": 1.01, "rev-vdW-DF2": 0.93, "RPBE": 1.14, "HSE06-D3(BJ)": 0.92, "ωB97M-V": 0.96}, {"member": "fluorinated β-Ga₂O₃(010), with 11.6 F per nm²", "note": "F* + AlCl(CH₃)₂ → CH₃* + AlFCl(CH₃). It's on the prepared surface, which can rebuild to a lower form. Its own record lists a doubt.", "r²SCAN+rVV10": -0.96, "HSE06-D3(BJ)": -1.19, "rev-vdW-DF2": -1.17, "RPBE": -1.32, "ωB97M-V": -0.95}, {"member": "α-AlF₃(01-12) at its fivefold site", "note": "F* + AlCl(CH₃)₂ → CH₃* + AlFCl(CH₃).", "r²SCAN+rVV10": 0.89, "HSE06-D3(BJ)": 0.89, "rev-vdW-DF2": 0.8, "RPBE": 0.94, "ωB97M-V": 0.84}, {"member": "α-AlF₃(01-12) at its sixfold site", "note": "F* + AlCl(CH₃)₂ → CH₃* + AlFCl(CH₃). Its own record lists a doubt.", "r²SCAN+rVV10": 0.16, "HSE06-D3(BJ)": 0.13, "rev-vdW-DF2": 0.08, "RPBE": 0.16, "ωB97M-V": 0.11}, {"member": "α-AlF₃(01-12) with one added AlF₃ unit", "note": "F* + AlCl(CH₃)₂ → CH₃* + AlFCl(CH₃). Its own record lists a doubt.", "r²SCAN+rVV10": -0.15, "HSE06-D3(BJ)": -0.17, "rev-vdW-DF2": -0.21, "RPBE": -0.19, "ωB97M-V": -0.18}, {"member": "α-AlF₃(11-20)", "note": "F* + AlCl(CH₃)₂ → CH₃* + AlFCl(CH₃).", "r²SCAN+rVV10": -0.14, "HSE06-D3(BJ)": -0.16, "rev-vdW-DF2": -0.18, "RPBE": -0.05, "ωB97M-V": -0.17}, {"member": "α-cristobalite SiO₂(101) with 4.9 F per nm²", "note": "F* + AlCl(CH₃)₂ → CH₃* + AlFCl(CH₃).", "r²SCAN+rVV10": -0.58, "CCSD(T) on a cluster": -0.6, "HSE06-D3(BJ)": -0.61, "rev-vdW-DF2": -0.65, "RPBE": -0.55, "ωB97M-V": -0.61}, {"member": "β-Si₃N₄(0001) with 6.0 F and 6.0 NH per nm²", "note": "F* + AlCl(CH₃)₂ → CH₃* + AlFCl(CH₃). Its own record lists a doubt.", "r²SCAN+rVV10": -0.22, "CCSD(T) on a cluster": -0.29, "HSE06-D3(BJ)": -0.29, "rev-vdW-DF2": -0.29, "RPBE": -0.12, "ωB97M-V": -0.27}, {"member": "β-ZrF₄(-111)", "note": "F* + AlCl(CH₃)₂ → CH₃* + AlFCl(CH₃). Its own record lists a doubt.", "r²SCAN+rVV10": 0.49, "HSE06-D3(BJ)": 0.5, "rev-vdW-DF2": 0.53, "RPBE": 0.63, "ωB97M-V": 0.49}, {"member": "β-ZrF₄(100)", "note": "F* + AlCl(CH₃)₂ → CH₃* + AlFCl(CH₃). Its own record lists a doubt.", "r²SCAN+rVV10": 0.4, "HSE06-D3(BJ)": 0.39, "rev-vdW-DF2": 0.46, "RPBE": 0.61, "ωB97M-V": 0.41}, {"member": "β-ZrF₄(100) with one added ZrF₄ unit", "note": "F* + AlCl(CH₃)₂ → CH₃* + AlFCl(CH₃). The surfaces before and after are each in the lowest form that was found with the ligand on that atom, and not the path's own. Any moves count from a rebuilt surface, 0.06 eV below the prepared one in r²SCAN+rVV10, in which the Zr atom has 6 F as neighbours. r²SCAN+rVV10 chose those forms, and in rev-vdW-DF2, RPBE and HSE06-D3(BJ) the path's own starting surface is lower. Its own record lists a doubt.", "r²SCAN+rVV10": 0.46, "rev-vdW-DF2": 0.3, "RPBE": -0.17, "HSE06-D3(BJ)": 0.27, "ωB97M-V": 0.5}]}]}